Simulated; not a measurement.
{"formula": "Rb2NaReO4", "space_group": "I-4", "property": "band gap", "method": {"name": "HSE06, without phonons or spin–orbit coupling, but for the values that name the coupling", "program": "dft", "known_error": "In our tests on 25 oxides of early transition metals to which it gave 2 to 4 eV, HSE06 missed the measured gap, mostly an edge of absorption, by 0.4 eV on average, and was usually too wide."}, "notes": ["The change that spin–orbit coupling makes to the gap is from HSE06 made self-consistent with it.", "Coordinates of k are in the reciprocal axes of the conventional cell."], "values": {"band_gap_eV": 2.93, "gap_type": "indirect", "valence_top_at": "zone-boundary point k = (0.5, 0.5, 0.5)", "conduction_bottom_at": "zone-boundary point k = (0, 0, 1)", "least_direct_gap_eV": 3.14, "least_direct_gap_at": "zone-boundary point k = (0.5, 0, 0.5)", "band_gap_with_spin_orbit_eV": 2.92, "least_direct_gap_with_spin_orbit_eV": 3.12}, "structure": {"cell": {"a": 6.268, "c": 7.555}, "sites": [["Rb", "2a", 0, 0, 0], ["Rb", "2c", 0, 0.5, 0.25], ["Na", "2b", 0, 0, 0.5], ["Re", "2d", 0, 0.5, 0.75], ["O", "8g", 0.145, 0.2633, 0.6808]], "relaxed_in": "r²SCAN", "starting_structure": "a calculated one from the Alexandria database"}, "ground_state": {"method": "r²SCAN", "program": "dft", "energy_above_hull_meV_per_atom": 36, "band_gap_eV": 1.94, "band_gap_with_spin_orbit_eV": 1.91, "magnetic_order": "none"}, "run_times": {"this_property": ["HSE06 single point with band energies, 2 runs (8 atoms, bands at 3 k-points): 14 s (4×4×4 k-mesh) and 16 s (3×3×3 k-mesh) on 16 vCPUs (Intel Xeon).", "HSE06+SOC single point with band energies (8 atoms, 3×3×3 k-mesh, bands at 3 k-points): 74 s on 16 vCPUs (Intel Xeon).", "Together these used 28 vCPU-minutes."]}}